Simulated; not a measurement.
{"formula": "Sc2AuSe", "space_group": "Cmcm", "property": "plasma frequency and Fermi velocity", "method": {"name": "r²SCAN", "program": "The DFT code and BoltzTraP2 26.3.1", "known_error": "In our tests on 28 metals, its plasma frequencies missed the measured ones by 13% in the median and were mostly too high, most of all in the magnets Fe and FeSn, at 1.7 and 2.6 times the measured."}, "notes": ["BoltzTraP2 interpolated the bands from 1512 irreducible k-points. The sums over the Fermi surface are at 300 K, without spin–orbit coupling. The plasma frequency is Drude's, unscreened. All electrons are taken to have one mean free path λ, which isn't calculated. Correlations that make electrons heavier are left out."], "values": {"plasma_frequency_eV": 3.18, "rms_fermi_velocity_1e5_m_per_s": 4.1, "resistivity_times_mean_free_path_1e-16_ohm_m2": 21.3, "lowest_plasma_frequency_eV": 1.41, "highest_plasma_frequency_eV": 4.41, "resistivity_times_mean_free_path_along_best_axis_1e-16_ohm_m2": 11.2, "resistivity_times_mean_free_path_along_worst_axis_1e-16_ohm_m2": 100}, "structure": {"cell": {"a": 3.753, "b": 21.577, "c": 4.043}, "sites": [["Sc", "4c", 0, 0.066, 0.25], ["Sc", "4c", 0, 0.3221, 0.25], ["Au", "4c", 0, 0.4523, 0.25], ["Se", "4c", 0, 0.1927, 0.25]], "relaxed_in": "r²SCAN", "starting_structure": "a calculated one from the Alexandria database"}, "ground_state": {"method": "r²SCAN", "program": "dft", "energy_above_hull_meV_per_atom": 4, "magnetic_order": "none"}, "notes_on_the_results": {"notes": ["The plasma frequency is 4.41 eV along a, 2.98 along c and 1.41 along b, with a root mean square of 3.18. On their own k-mesh, these sums have 0.47 states per eV and atom at the Fermi level.", "The resistivity times λ is 11.2 × 10⁻¹⁶ Ω m² along a, 24.1 along c and 100 along b, with a harmonic mean of 21.3."]}, "run_times": {"this_property": ["r²SCAN single point with band energies (8 atoms, 384 k-points, bands at 96 k-points): 14 s on 4 vCPUs (AMD EPYC).", "r²SCAN single point with band energies, 6 runs (8 atoms, 384 k-points): from 10 s (bands at 239 k-points) to 28 s (bands at 1,512 k-points) on 16 vCPUs (AMD EPYC), summing to 96 s.", "BoltzTraP2, band interpolation and Boltzmann transport, 4 runs (8 atoms, 6 bands): from 3 s (96 irreducible k-points) to 11 s (1,512 irreducible k-points) on 4 vCPUs (Intel Xeon), summing to 22 s.", "Together these used 28 vCPU-minutes."]}}